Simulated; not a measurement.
{"formula": "La2Hf2O5S2", "space_group": "I4/mmm", "property": "band gap under pressure", "method": {"name": "r²SCAN, from cells of slightly less and more volume with the shape and atoms relaxed, at 0 K", "program": "dft", "known_error": "In our tests of r²SCAN on nine mostly stiff crystals without moments, the gap's dE/d ln V was on average 1.0 eV from the measured one and its dE/dP 7 meV per GPa, though a soft crystal's error per GPa can be many times that."}, "notes": ["The slopes leave out spin–orbit coupling, which can change them.", "The remaining notes are on the crystal's structure and ground state.", "The gap in r²SCAN is typically 20 to 30% too narrow, by our tests."], "values": {"gap_slope_with_pressure_meV_per_GPa": -16.8, "gap_slope_with_log_volume_eV": 2.18, "least_direct_gap_slope_with_log_volume_eV": 2.17, "hydrostatic_bulk_modulus_GPa": 130}, "structure": {"cell": {"a": 4.028, "c": 24.096}, "sites": [["La", "4e", 0, 0, 0.33], ["Hf", "4e", 0, 0, 0.0803], ["O", "2a", 0, 0, 0], ["O", "8g", 0, 0.5, 0.1019], ["S", "4e", 0, 0, 0.204]], "relaxed_in": "r²SCAN", "starting_structure": "a calculated one, made by putting other elements into a structure from the Materials Project or the Crystallography Open Database and relaxing it with the learned potential PET-OMat"}, "ground_state": {"method": "r²SCAN", "program": "dft", "energy_above_hull_meV_per_atom": 0, "band_gap_eV": 2.66, "band_gap_with_spin_orbit_eV": 2.6, "magnetic_order": "none"}, "notes_on_the_results": {"notes": ["With 2% less and more volume (steps of 0.02 in ln V), and the shape and atoms relaxed, the pressure changes by +2.75 and −2.46 GPa, which is a bulk modulus of 130 GPa. Each 1% of volume changes a by 0.29% and c by 0.42%.", "The r²SCAN gap changes by −43 meV when squeezed and by +44 meV when stretched, so dE/d ln V is 2.18 eV and dE/dP is −16.8 meV per GPa.", "The gap stays direct, so the least direct gap has nearly the same slope."]}, "run_times": {"this_property": ["r²SCAN relaxation in a fixed cell, 7 runs (11 atoms, 243 k-points): from 9 s (2 steps) to 13 s (5 steps) on 16 vCPUs (AMD EPYC), summing to 74 s.", "r²SCAN single point with band energies, 3 runs (11 atoms, 49 k-points, bands at 27 k-points): 11 s each on 4 vCPUs (AMD EPYC), summing to 33 s.", "Together these used 22 vCPU-minutes."]}}